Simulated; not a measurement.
{"formula": "CaRuSn2", "space_group": "Cmcm", "property": "Mössbauer parameters", "of": {"nucleus": "119Sn"}, "method": {"name": "r²SCAN", "program": "dft", "known_error": "In our tests its isomer shifts missed 27 measured ones by 0.12 mm/s on average, and its splittings were typically a quarter off, and too large for tin(II)."}, "notes": ["The parameters are for atoms at rest. Velocities are for the γ ray of 23.87 keV. The splitting has the sign of eQVzz, for the excited level's tabulated quadrupole moment Q of −132 mb (Stone, IAEA, INDC(NDS)-0833, 2021).", "The isomer shift is against CaSnO₃ or SnO₂, from the density at the nucleus by a straight line that is fitted to the measured shifts of 27 sites. How well it ranks similar crystals hasn't been tested.", "Spin–orbit coupling is left out, which can move the gradients at and beside Sn. In our tests it moved some heavy elements' by next to nothing, and Bi's in Bi₂Se₃ by over half."], "structure": {"cell": {"a": 4.309, "b": 10.938, "c": 7.585}, "sites": [["Ca", "4c", 0, 0.0641, 0.25], ["Ru", "4c", 0, 0.7878, 0.25], ["Sn", "8f", 0, 0.3519, 0.0476]], "relaxed_in": "r²SCAN", "starting_structure": "a calculated one from the Alexandria database"}, "values": {"sites": {"Sn": {"isomer_shift_mm_per_s": 1.81, "quadrupole_splitting_mm_per_s": -1.38, "Vzz_1e21_V_per_m2": 16.6, "asymmetry": 0.17, "Vzz_axis": "at 63° to its shortest bond (to Ru)"}}}, "ground_state": {"method": "r²SCAN", "program": "dft", "energy_above_hull_meV_per_atom": 14, "magnetic_order": "none"}, "notes_on_the_results": {"notes": ["By Löwdin's projections, Sn's valence shell holds 1.36 s and 2.76 p electrons, of which the p orbital along the axis of Vzz holds 0.84 electrons, and the two across it 0.96 each on average. These counts move charge from anions to cations, so they compare only between sites with like neighbours, and to about 0.03 electron. In our tests an imbalance of under 0.2 electron followed the gradient poorly. In a few test crystals an s electron was worth about +3.6 mm/s of shift, and a p electron −0.4."]}, "run_times": {"this_property": ["r²SCAN single point with electric field gradients, 2 runs (8 atoms): 12 s (1,080 k-points) and 19 s (2,240 k-points) on 16 vCPUs (AMD EPYC).", "r²SCAN single point (8 atoms, 540 k-points): 36 s on 4 vCPUs (AMD EPYC).", "Together these used 11 vCPU-minutes."]}}